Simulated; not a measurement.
{"formula": "Cs2W3O9(TeO3)", "space_group": "P6_3", "property": "the elastic constants, and the bulk, shear and Young's moduli", "method": {"name": "small strains, starting from the crystal as relaxed in vdW-DF2", "program": "VASP 6.6.1", "run_in": "vdW-DF2", "as_run": ["VASP strained the relaxed crystal, in vdW-DF2."], "by_quantity": ["bulk modulus: vdW-DF2, Hill's mean"], "in_general": "The cell is strained slightly along each independent direction, its atoms are relaxed, and the elastic constants are read from the stresses, in the ground state's own method and magnetic order. The moduli are Hill's means for a dense polycrystal at 0 K. They say how a perfect crystal gives at first, and nothing of when it yields or breaks. Our DFT code, VASP or ABINIT gives the forces and stresses, and our own scripts fit the constants to them. Outside our DFT code they also relax the atoms, and they correct VASP's stress for its cutoff."}, "notes": ["VASP strained the relaxed crystal, in vdW-DF2."], "caution": "Some of these results are doubtful; see the notes after them.", "structure": {"cell": {"a": 7.505, "c": 12.847}, "sites": [["Cs", "2b", "1/3", "2/3", 0], ["Cs", "2b", "1/3", "2/3", 0.3616], ["W", "6c", 0.1461, 0.338, 0.6688], ["Te", "2a", 0, 0, 0.434], ["O", "6c", 0.0895, 0.5476, 0.6336], ["O", "6c", 0.1224, 0.2481, 0.1771], ["O", "6c", 0.1281, 0.8647, 0.505], ["O", "6c", 0.1922, 0.3841, 0.8049]], "relaxed_in": "vdW-DF2", "starting_structure": "a measured one from the Crystallography Open Database"}, "values": {"bulk_modulus_in_GPa": 51, "shear_modulus_in_GPa": 26, "Young's_modulus_in_GPa": 68}, "notes_on_the_results": {"notes": ["Elastic constants in GPa (atoms relaxed under strains of about 1%, x along a and y in the plane of a and b): C₁₁ = 131, C₁₂ = 54.9, C₁₃ = 27.7, C₃₃ = 48.9, C₄₄ = 18.7.", "A polycrystal, by Hill's mean: bulk modulus 51.4 GPa, shear modulus 26.3 GPa, Young's modulus 67.5 GPa, Poisson's ratio 0.28. The crystal is so anisotropic that the mean is only a rough guide, since Reuss's and Voigt's bounds put the bulk modulus between 43.7 and 59.1 GPa."]}, "run_times": {"this_calculation": ["The learned potential PET-OMat, finite-difference Hessian to precondition DFT's relaxation, 5 runs (36 atoms): 12 to 27 s each on 4 vCPUs (Intel Xeon), summing to 90 s.", "VASP, vdW-DF2 relaxation in a fixed cell for the elastic constants, 5 runs (36 atoms, 48 k-points): from 6.5 min (2 steps) to 65 min (7 steps) on 32 vCPUs, summing to 2.5 h.", "Together these used 80 vCPU-hours."]}}